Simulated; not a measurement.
{"material": "amorphous La₂Si₂O₇ on InP", "family": "amorphous insulators on silicon, germanium and other cubic channels", "design": {"channel": "InP", "host": "La", "guest": "Si", "share": 0.5, "nitrogen": 0}, "what": "one cell of amorphous La₂Si₂O₇", "formula": "La18O63Si18", "method": "Quenched from the melt with the learned potential PET-MAD, which also gave the vibrations, and relaxed with its cell in r²SCAN (our DFT code). The gap with vibrations is from one snapshot, so its difference from the gap at rest is noisy. A gap is at Γ. It passes over one filled level for every 20 anions, and up to as many empty ones that are spread over fewer than ten atoms. The optical permittivity is from r²SCAN in VASP.", "check_against_measurements": {"summary": "This method failed its check, against internal photoemission from one group on 12 channels and photoemission from seven groups on silicon. Between channels, a change in the insulator's conduction edge over the channel's valence edge was 0.68 eV off (root mean square), where 0.5 was allowed and predicting no change gives 0.70. A change of insulator was 0.69 eV off for electrons, against 0.64, and 0.87 for holes, against 0.92. Without silica, both were about twice as far off as predicting no change. Against internal photoemission, the conduction edges of insulators other than silica lay 0.5 eV too low on silicon, on average, and 0.5 eV too high on germanium. Barriers for holes were 0.7 eV too high on average, and Al₂O₃'s and HfO₂'s on silicon 0.9 to 2.3 eV too high. Nine of the alloy channels weren't compared, SiGe among them. The channel's gap, which the barrier for electrons subtracts, is unchecked, as are the density, the permittivity and the bonds.", "properties": {}}, "caveats": ["By our own rule, a cell is partly crystallised if its cations' strongest Bragg peak is over half a perfect crystal's. Glassy ones have 0.15 to 0.4 of it, and some lie between.", "The hybrid's gaps of these glasses can miss those of real films by about 2 eV either way. Silica's is 9.9 eV against a measured 8.9 (Afanas'ev and Stesmans, 2000)."], "quench_ps": 13.8, "partly_crystallised": false, "density_g_cm3": 4.55, "optical_permittivity_zz": 3.179, "gap_ev": {"r2scan": 4.512, "hse06": 5.646, "dielectric_dependent_pbe0": 6.978, "dielectric_dependent_pbe0_with_vibrations": 6.435}, "cations": {"La": {"anions_around": 7.167, "median_bond_angstrom": 2.53}, "Si": {"anions_around": 4.0, "median_bond_angstrom": 1.628}}, "largest_force_left_ev_angstrom": 0.042, "structure_from_learned_potential": {"lattice_angstrom": [[11.354, 0.0, 0.0], [0.0, 11.354, 0.0], [0.0, 0.0, 11.354]], "sites_fractional": [["La", 0.0711, 0.3019, 0.4969], ["La", 0.2618, 0.7314, 0.3368], ["La", 0.7741, 0.0438, 0.1319], ["Si", 0.2145, 0.453, 0.6821], ["Si", 0.2787, 0.3512, 0.0444], ["O", 0.7048, 0.9385, 0.6596], ["O", 0.3941, 0.8937, 0.3452], ["La", 0.5882, 0.5313, 0.3333], ["O", 0.5206, 0.4125, 0.5093], ["O", 0.9699, 0.1498, 0.38], ["O", 0.3563, 0.0733, 0.1936], ["O", 0.1653, 0.4294, 0.9954], ["O", 0.8691, 0.1181, 0.9616], ["La", 0.1433, 0.0889, 0.217], ["O", 0.2544, 0.3432, 0.6063], ["O", 0.2398, 0.1521, 0.7631], ["O", 0.6358, 0.3842, 0.1569], ["O", 0.1051, 0.8464, 0.005], ["Si", 0.049, 0.8367, 0.1374], ["O", 0.1237, 0.6406, 0.8765], ["Si", 0.7502, 0.8042, 0.3104], ["O", 0.2327, 0.294, 0.1651], ["La", 0.022, 0.5265, 0.2151], ["O", 0.766, 0.8878, 0.8826], ["Si", 0.1982, 0.04, 0.6804], ["O", 0.3111, 0.7709, 0.7486], ["Si", 0.3647, 0.5798, 0.1044], ["Si", 0.3425, 0.8393, 0.6248], ["O", 0.7836, 0.3163, 0.835], ["O", 0.4756, 0.7995, 0.5993], ["O", 0.918, 0.8692, 0.7137], ["O", 0.991, 0.7111, 0.1532], ["O", 0.1087, 0.085, 0.5815], ["O", 0.5257, 0.1338, 0.4458], ["O", 0.5699, 0.9989, 0.2387], ["Si", 0.1703, 0.5105, 0.8742], ["Si", 0.9609, 0.7189, 0.4373], ["O", 0.7729, 0.9247, 0.3886], ["O", 0.3616, 0.0284, 0.9148], ["O", 0.6121, 0.1443, 0.0151], ["Si", 0.8231, 0.3416, 0.7009], ["O", 0.8577, 0.4383, 0.0717], ["O", 0.4586, 0.6177, 0.2055], ["O", 0.1443, 0.9391, 0.7647], ["La", 0.4906, 0.6572, 0.7778], ["La", 0.298, 0.8328, 0.9534], ["Si", 0.2679, 0.1336, 0.9044], ["O", 0.1451, 0.1221, 0.9775], ["La", 0.5424, 0.2086, 0.2485], ["O", 0.0023, 0.8456, 0.4826], ["O", 0.9132, 0.6537, 0.5615], ["La", 0.0968, 0.7363, 0.6818], ["O", 0.1043, 0.4203, 0.7794], ["O", 0.9257, 0.2593, 0.6506], ["O", 0.2422, 0.7953, 0.5358], ["O", 0.398, 0.6464, 0.9823], ["O", 0.7479, 0.7069, 0.7197], ["Si", 0.7787, 0.8505, 0.7453], ["Si", 0.8982, 0.2426, 0.2902], ["Si", 0.8024, 0.6029, 0.6349], ["O", 0.4074, 0.3605, 0.3079], ["O", 0.2982, 0.4988, 0.7974], ["O", 0.2359, 0.6078, 0.1554], ["O", 0.6523, 0.5331, 0.9796], ["O", 0.2273, 0.2152, 0.3758], ["La", 0.571, 0.9354, 0.4627], ["Si", 0.6171, 0.4383, 0.607], ["La", 0.9801, 0.9681, 0.9018], ["O", 0.524, 0.1956, 0.7634], ["O", 0.8531, 0.4867, 0.6995], ["O", 0.3296, 0.9866, 0.6328], ["O", 0.9695, 0.958, 0.137], ["O", 0.97, 0.2239, 0.1657], ["O", 0.33, 0.2589, 0.9493], ["O", 0.7218, 0.5899, 0.1906], ["O", 0.7499, 0.8379, 0.172], ["O", 0.1708, 0.5601, 0.6049], ["O", 0.427, 0.8564, 0.1178], ["La", 0.9535, 0.2901, 0.9616], ["La", 0.9065, 0.0131, 0.5326], ["La", 0.4281, 0.2262, 0.5875], ["Si", 0.7232, 0.4831, 0.0957], ["O", 0.1764, 0.4342, 0.342], ["O", 0.6899, 0.5573, 0.5553], ["O", 0.7635, 0.1968, 0.2763], ["O", 0.9235, 0.3722, 0.3452], ["O", 0.3864, 0.4397, 0.0667], ["O", 0.7103, 0.33, 0.6112], ["La", 0.6019, 0.7352, 0.0711], ["La", 0.5736, 0.0196, 0.8551], ["O", 0.1562, 0.8701, 0.2297], ["La", 0.5821, 0.3268, 0.9128], ["O", 0.8498, 0.709, 0.3509], ["Si", 0.2692, 0.3339, 0.3066], ["Si", 0.4327, 0.9556, 0.2204], ["O", 0.5659, 0.4649, 0.7358], ["O", 0.6237, 0.7489, 0.3501], ["O", 0.5298, 0.8157, 0.8854], ["O", 0.0683, 0.6469, 0.3826]]}, "structure_after_r2scan": {"lattice_angstrom": [[11.339, -0.124, 0.318], [-0.124, 11.433, 0.123], [0.318, 0.123, 11.312]], "sites_fractional": [["La", 0.0719, 0.3094, 0.4965], ["La", 0.2635, 0.7231, 0.333], ["La", 0.7866, 0.0402, 0.1582], ["Si", 0.1994, 0.4439, 0.6897], ["Si", 0.2774, 0.354, 0.0375], ["O", 0.7113, 0.9407, 0.666], ["O", 0.4022, 0.8778, 0.3315], ["La", 0.5877, 0.5341, 0.3286], ["O", 0.53, 0.4055, 0.5072], ["O", 0.9674, 0.1517, 0.3863], ["O", 0.3629, 0.0677, 0.1969], ["O", 0.1608, 0.4322, 0.0088], ["O", 0.8604, 0.1019, 0.9671], ["La", 0.151, 0.088, 0.2214], ["O", 0.2558, 0.3444, 0.6118], ["O", 0.2427, 0.1456, 0.7546], ["O", 0.6438, 0.3903, 0.1618], ["O", 0.1128, 0.8461, 0.9978], ["Si", 0.0628, 0.837, 0.1364], ["O", 0.0886, 0.625, 0.8805], ["Si", 0.7499, 0.7983, 0.3112], ["O", 0.2433, 0.2889, 0.1616], ["La", 0.0257, 0.5278, 0.2079], ["O", 0.7558, 0.868, 0.8939], ["Si", 0.1904, 0.0392, 0.673], ["O", 0.2984, 0.7737, 0.7517], ["Si", 0.3771, 0.583, 0.0936], ["Si", 0.3296, 0.8366, 0.6215], ["O", 0.7832, 0.3153, 0.8445], ["O", 0.4629, 0.798, 0.5879], ["O", 0.913, 0.858, 0.7204], ["O", 0.9995, 0.7136, 0.1577], ["O", 0.1038, 0.0917, 0.5797], ["O", 0.5178, 0.1313, 0.4567], ["O", 0.5782, 0.0068, 0.2469], ["Si", 0.1521, 0.5053, 0.8815], ["Si", 0.9607, 0.7215, 0.4333], ["O", 0.773, 0.9226, 0.3817], ["O", 0.3515, 0.0339, 0.9201], ["O", 0.6007, 0.1654, 0.0328], ["Si", 0.8224, 0.3504, 0.7089], ["O", 0.8716, 0.4383, 0.0736], ["O", 0.4637, 0.6169, 0.1969], ["O", 0.1284, 0.9387, 0.7569], ["La", 0.4878, 0.6667, 0.7584], ["La", 0.3137, 0.8328, 0.9612], ["Si", 0.2601, 0.1364, 0.8984], ["O", 0.1332, 0.1264, 0.9716], ["La", 0.546, 0.2139, 0.2526], ["O", 0.0032, 0.8501, 0.468], ["O", 0.9081, 0.663, 0.5636], ["La", 0.0863, 0.724, 0.6899], ["O", 0.0976, 0.3987, 0.8007], ["O", 0.9292, 0.2765, 0.6549], ["O", 0.2347, 0.781, 0.5371], ["O", 0.4253, 0.6493, 0.9718], ["O", 0.7321, 0.706, 0.7224], ["Si", 0.7708, 0.8458, 0.7517], ["Si", 0.8999, 0.2429, 0.2965], ["Si", 0.7955, 0.6064, 0.6384], ["O", 0.412, 0.3673, 0.3011], ["O", 0.2785, 0.5088, 0.7947], ["O", 0.247, 0.6245, 0.1347], ["O", 0.6737, 0.5308, 0.9754], ["O", 0.2251, 0.2219, 0.3731], ["La", 0.5673, 0.938, 0.4592], ["Si", 0.6164, 0.4379, 0.6083], ["La", 0.9748, 0.9545, 0.9072], ["O", 0.5272, 0.1918, 0.7766], ["O", 0.8455, 0.4959, 0.7086], ["O", 0.3178, 0.9819, 0.6184], ["O", 0.9825, 0.9547, 0.1476], ["O", 0.9679, 0.2153, 0.168], ["O", 0.3189, 0.2663, 0.9345], ["O", 0.7322, 0.5958, 0.1822], ["O", 0.7497, 0.8353, 0.1715], ["O", 0.1341, 0.5368, 0.6124], ["O", 0.4675, 0.877, 0.0962], ["La", 0.9513, 0.2777, 0.9629], ["La", 0.9065, 0.0058, 0.5348], ["La", 0.4306, 0.225, 0.6051], ["Si", 0.7373, 0.4854, 0.0943], ["O", 0.1857, 0.4431, 0.3275], ["O", 0.6895, 0.5592, 0.5577], ["O", 0.7631, 0.1996, 0.2904], ["O", 0.93, 0.3725, 0.3431], ["O", 0.3873, 0.4429, 0.0534], ["O", 0.7113, 0.3353, 0.6228], ["La", 0.6279, 0.7341, 0.0416], ["La", 0.5749, 0.0306, 0.8821], ["O", 0.1768, 0.868, 0.2151], ["La", 0.5799, 0.3371, 0.9205], ["O", 0.8506, 0.7088, 0.3512], ["Si", 0.2739, 0.3383, 0.2995], ["Si", 0.4468, 0.9559, 0.2138], ["O", 0.5511, 0.4647, 0.7345], ["O", 0.6242, 0.742, 0.3607], ["O", 0.5238, 0.827, 0.8589], ["O", 0.0671, 0.6452, 0.3819]]}, "run_times": ["r²SCAN and HSE06 on the channel's crystal in our DFT code (8 atoms): 28 s on 16 vCPUs (AMD EPYC).", "melt, quench and vibrations of the glass with PET-MAD, 6 runs (99 atoms): 2,179 to 2,580 s each on 4 vCPUs (AMD EPYC).", "r²SCAN relaxation of the glass in our DFT code, 6 runs (99 atoms): 121 to 336 s each on 16 vCPUs (AMD EPYC, Intel Xeon).", "levels of the glass in our DFT code, once with HSE06 and twice with dielectric-dependent PBE0, 6 runs (99 atoms): 197 to 767 s each on 16 vCPUs (AMD EPYC, Intel Xeon).", "melt and quench of the insulator on the channel with PET-MAD, 10 runs (243 atoms): 645 to 1,238 s each on 16 vCPUs (AMD EPYC, Intel Xeon).", "r²SCAN relaxation of the stack in our DFT code, 10 runs (243 atoms): 267 to 390 s each on 16 vCPUs (AMD EPYC, Intel Xeon)."]}